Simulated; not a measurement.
{"formula": "Na5Co2O5", "space_group": "C2/c", "property": "orbital make-up of the electronic states", "method": {"name": "r²SCAN+U (U = 2.3 eV on Co), with Löwdin's projections of the states", "program": "our DFT code", "known_error": "In our tests on eleven compounds of Cr to Ni, VASP's U, which acts on other orbitals than our DFT code's, gave the d states 1 to 9 points more of the valence edge, in one made the lowest empty state another band's, and moved the d states' centre up by up to 0.4 eV and the anion's p down by up to 0.6 in the five where those were compared, while another choice of orbitals often changes a share by 10 to 60% of itself."}, "notes": ["Our DFT code projects the states on free atoms' orbitals, made orthogonal by Löwdin's method, and our own script averages over energy, so counts and shares are approximate.", "A shell's centre is the mean energy of the middle 80% of its filled states, over all its element's atoms, and its marks are the means around their 10% and 90% points. Its count includes its share of the bonds, so a formally empty shell has one too.", "What a shell has below the lowest energy that is counted, as in the 2s bands of N, O and F, is left out, so its count can be short.", "Energies are from the valence-band top, and states are counted down to −12 eV. A shell may have gaps between its marks, so its centre is a mean and needn't be a level. Weight in a distant band can pull a mark far out, and the centre too.", "The U lowers the filled states of the shell that it acts on and raises the empty ones, so these figures depend on its size.", "The shares of the highest filled and the lowest empty state are means over any states that are degenerate with them. Those within 0.3 eV can differ, since a flatter band nearby can outweigh that state.", "The rest of the states lies in shells that aren't named, such as most elements' outer s, or in no orbital, as between the atoms. Most metals' empty p shells aren't projected on, so their neighbours' counts and shares take in part of that weight.", "The remaining notes are on the crystal's structure and ground state.", "In our tests on oxides, the gap in r²SCAN with a U missed measured ones by 0.5 eV on average, and was about as often too wide as too narrow.", "r²SCAN+U can choose the wrong magnetic order, or give one to a crystal that really has none."], "caution": "The crystal's structure or ground state is in some doubt; see the notes after the results.", "structure": {"cell": {"a": 14.818, "b": 8.037, "c": 11.397, "beta": 105.24}, "sites": [["Na", "8f", 0.0125, 0.1104, 0.1243], ["Na", "8f", 0.1054, 0.1695, 0.789], ["Na", "8f", 0.106, 0.4049, 0.3111], ["Na", "8f", 0.162, 0.3322, 0.0374], ["Na", "8f", 0.1983, 0.0927, 0.5162], ["Co", "8f", 0.0509, 0.3637, 0.5567], ["Co", "8f", 0.2362, 0.1215, 0.269], ["O", "8f", 0.0046, 0.179, 0.9103], ["O", "8f", 0.0217, 0.4181, 0.108], ["O", "8f", 0.1255, 0.1122, 0.3093], ["O", "8f", 0.176, 0.3693, 0.5691], ["O", "8f", 0.2225, 0.37, 0.8666]], "relaxed_in": "r²SCAN+U (U = 2.3 eV on Co)", "starting_structure": "a calculated one from the Materials Project"}, "values": {"filled_shells": {"Co 3d": {"electrons_per_atom": 7.0, "centre_eV": -3.58, "lower_mark_eV": -6.2, "upper_mark_eV": -0.4}, "O 2p": {"electrons_per_atom": 5.2, "centre_eV": -2.3, "lower_mark_eV": -4.5, "upper_mark_eV": -0.6}}, "shares_within_0.3_eV_of_the_valence_band_top_percent": {"Co 3d": 48, "O 2p": 46, "the rest": 6}, "shares_within_0.3_eV_of_the_conduction_band_bottom_percent": {"Co 3d": 71, "O 2p": 22, "the rest": 6}, "shares_of_the_highest_filled_state_percent": {"O 2p": 48, "Co 3d": 44, "the rest": 8}, "shares_of_the_lowest_empty_state_percent": {"Co 3d": 77, "O 2p": 18, "the rest": 5}}, "ground_state": {"method": "r²SCAN+U", "program": "our DFT code", "energy_above_hull_meV_per_atom": 4, "magnetic_order": "antiferromagnetic"}, "notes_on_the_results": {"notes": ["The remaining notes are on the crystal's structure and ground state.", "The electrons with a U may settle in several states, and this is the lowest that a search found in this cell."]}, "run_times": {"this_property": ["Our DFT code, r²SCAN+U single point with density of states (48 atoms, 48 k-points, 320-point k-mesh for the density of states, spin-polarised): 8.9 min on 16 vCPUs (AMD EPYC)."]}}